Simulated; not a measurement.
{"formula": "HfMoCu", "space_group": "P4/nmm", "property": "plasma frequency and Fermi velocity", "method": {"name": "r²SCAN", "program": "The DFT code and BoltzTraP2 26.3.1", "known_error": "In our tests on 28 metals, its plasma frequencies missed the measured ones by 13% in the median and were mostly too high, most of all in the magnets Fe and FeSn, at 1.7 and 2.6 times the measured."}, "notes": ["BoltzTraP2 interpolated the bands from 480 irreducible k-points. The sums over the Fermi surface are at 300 K, without spin–orbit coupling. The plasma frequency is Drude's, unscreened. All electrons are taken to have one mean free path λ, which isn't calculated. Correlations that make electrons heavier are left out."], "structure": {"origin_choice": 2, "cell": {"a": 3.238, "c": 9.218}, "sites": [["Hf", "2c", 0.25, 0.25, 0.2325], ["Mo", "2c", 0.25, 0.25, 0.5804], ["Cu", "2c", 0.25, 0.25, 0.9338]], "relaxed_in": "r²SCAN", "starting_structure": "a calculated one from the Alexandria database"}, "values": {"plasma_frequency_eV": 4.69, "rms_fermi_velocity_1e5_m_per_s": 5.64, "resistivity_times_mean_free_path_1e-16_ohm_m2": 13.1, "lowest_plasma_frequency_eV": 3.38, "highest_plasma_frequency_eV": 5.22, "resistivity_times_mean_free_path_along_best_axis_1e-16_ohm_m2": 10.6, "resistivity_times_mean_free_path_along_worst_axis_1e-16_ohm_m2": 24.2}, "ground_state": {"method": "r²SCAN", "program": "dft", "energy_above_hull_meV_per_atom": 17, "magnetic_order": "none"}, "notes_on_the_results": {"notes": ["The plasma frequency is 5.22 eV in the ab plane and 3.38 along c, with a root mean square of 4.69. On their own k-mesh, these sums have 0.43 states per eV and atom at the Fermi level.", "The resistivity times λ is 10.6 × 10⁻¹⁶ Ω m² in the ab plane and 24.2 along c, with a harmonic mean of 13.1."]}, "run_times": {"this_property": ["r²SCAN single point with band energies, 4 runs (6 atoms, 432 k-points): from 13 s (bands at 84 k-points) to 28 s (bands at 320 k-points) on 4 vCPUs (AMD EPYC), summing to 85 s.", "r²SCAN single point with band energies (6 atoms, 432 k-points, bands at 480 k-points): 10 s on 16 vCPUs (AMD EPYC).", "BoltzTraP2, band interpolation and Boltzmann transport, 3 runs (6 atoms, 4 bands): from 4 s (84 irreducible k-points) to 6 s (480 irreducible k-points) on 4 vCPUs (AMD EPYC), summing to 14 s.", "Together these used 9.3 vCPU-minutes."]}}